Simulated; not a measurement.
{"formula": "CoP2", "space_group": "P2_1/c", "property": "the gap and the moments in a hybrid functional", "method": {"name": "a hybrid functional, starting from the crystal as relaxed in r²SCAN", "program": "dft", "settings": {"hybrid": "r2SCAN0"}, "run_in": "r²SCAN0", "as_run": ["The DFT code calculated the crystal as relaxed in r²SCAN, with no atom moved, in r²SCAN0, which has 25% exact exchange at every range, with the rest of exchange and correlation from r²SCAN."], "in_general": "Bands and any moments are made self-consistent in the hybrid from the ground state's magnetic order, with atoms held and without spin–orbit coupling. The less a crystal screens, the more exact exchange it needs. In our tests against 125 nonmagnetic solids' measured gaps, HSE06 was mostly nearer where PBE0 gave under 5 eV, which averaged 0.5 too wide. PBE0 was nearer above. Beyond 6.5 eV both fell short. The DFT code gives the levels and the moments, and our own scripts find the band edges among them.", "caveats": ["If this gap lies between the filled and the empty d levels of Co, a hybrid may overstate it, since in pyrite HSE06 sets such levels over 1 eV farther apart than GW does (Zhang and Jiang, 2021, Front. Chem. 9, 747972)."]}, "notes": ["The DFT code calculated the crystal as relaxed in r²SCAN, with no atom moved, in r²SCAN0, which has 25% exact exchange at every range, with the rest of exchange and correlation from r²SCAN."], "structure": {"cell": {"a": 5.519, "b": 5.523, "c": 5.586, "beta": 114.34}, "sites": [["Co", "4e", 0.2279, 0.0019, 0.2123], ["P", "4e", 0.1607, 0.1279, 0.8187], ["P", "4e", 0.3424, 0.6262, 0.1327]], "relaxed_in": "r²SCAN", "starting_structure": "a measured one from the Crystallography Open Database"}, "values": {"band_gap_by_r²SCAN0_in_eV": 1.4}, "notes_on_the_results": {"notes": ["Band gap (r²SCAN0): 1.40 eV, direct, at the zone-boundary point k = (0.5, 0, 0). If this gap lies between the filled and the empty d levels of Co, a hybrid may overstate it, since in pyrite HSE06 sets such levels over 1 eV farther apart than GW does (Zhang and Jiang, 2021, Front. Chem. 9, 747972). r²SCAN's own gap is 0.56 eV, from the zone-boundary point k = (0.5, 0, 0) to a point near k = (0.04, 0, 0.22), and its least direct gap is 0.58 eV. Here k is in the reciprocal axes of the conventional cell."]}, "run_times": {"this_calculation": ["r²SCAN0 single point (12 atoms, 90 k-points): 26 s on 16 vCPUs (AMD EPYC).", "r²SCAN0 single point with band energies (12 atoms, 90 k-points, bands at 12 k-points): 34 s on 16 vCPUs (AMD EPYC).", "Together these used 16 vCPU-minutes."]}}